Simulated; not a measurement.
{"formula": "AsP5", "space_group": "Cm", "property": "doping limits", "method": {"name": "r²SCAN+rVV10 supercells of the charged native defects, at one k-point, corrected for their size, and set against HSE06's band edges", "program": "VASP 6.6.1, with our DFT code for the band edges and the permittivity, and pydefect 0.10.1 for the correction", "known_error": "Where two crystals' limits differed by 0.75 eV or more, the one with the lower value had reached the higher measured carrier density in 26 of 26 p-type pairs, mostly against three oxides, and 36 of 47 n-type ones, and in wide gaps the limits can be too hopeful by 0.7 eV or more."}, "notes": ["A limit is the Fermi level at which the first of these native defects costs nothing, and says nothing of whether a dopant dissolves or is shallow."], "caution": "The crystal's structure or ground state is in some doubt; see the notes after the results.", "structure": {"cell": {"a": 10.765, "b": 3.351, "c": 8.118, "beta": 121.87}, "sites": [["As", "2a", 0, 0, 0], ["P", "2a", 0.0369, 0, 0.4886], ["P", "2a", 0.2589, 0, 0.1387], ["P", "2a", 0.4263, 0, 0.7675], ["P", "2a", 0.6025, 0, 0.701], ["P", "2a", 0.7919, 0, 0.3449]], "relaxed_in": "r²SCAN+rVV10", "starting_structure": "a calculated one from the Alexandria database"}, "values": {"host_band_gap_eV": 0.77, "p_type_limit_above_valence_band_eV": -1.12, "n_type_limit_below_conduction_band_eV": -0.56, "growth_for_these_limits": "the only one that competing phases leave"}, "ground_state": {"method": "r²SCAN+rVV10", "program": "our DFT code", "energy_above_hull_meV_per_atom": 30, "magnetic_order": "none"}, "notes_on_the_results": {"notes": ["The limits are from vacancies of As and P; interstitial As and P; the antisites As on P and P on As. Of the sites of P, only three were calculated. Net charges are in brackets, with any spin. The elements' usual charges are no guide here, so each is taken with its electrons paired at growing charges of both signs, up to one that is too great for it, and beyond 4 only as far as its ions' full charges lead. Unpaired electrons are tried where one of those states has a level for them. A listed state needn't be the defect's stable one anywhere in the gap, and at a high charge may include carriers that the host traps beside it. A defect that rebuilds its bonds in a way that wasn't calculated may cost less, which would make a limit too hopeful. The supercell has 48 atoms, and its images lie 10.5 Å apart. There, at one mean-value k-point, away from Γ, VASP relaxed 119 defect structures with PBEsol, and then, with r²SCAN+rVV10, each defect's best at each charge that it held. A relaxation stops, often at its first step in the second functional, once it is predicted to gain under 4 meV more in the first or 8 meV in the second, and that gain is counted. One that runs out of steps may have up to 50 meV left. The size correction (after Kumagai and Oba) uses a static permittivity of 8.3 to 12.9 by axis, from our DFT code's perturbation theory with r²SCAN. That functional gives this crystal a direct gap of only 0.41 eV, so the permittivity is a rough one, from a coarse k-mesh that avoids the points of high symmetry.", "Aligned by the mean electrostatic potential, HSE06's valence-band top lies 0.20 eV below r²SCAN+rVV10's, and its conduction-band bottom 0.16 eV above r²SCAN+rVV10's, whose gap is 0.42 eV with the supercell's settings. The chemical potentials are bounded by the crystal's competing phases, calculated in our DFT code with r²SCAN+rVV10 at 0 K. Any lower form of its own formula is ignored. These energies put the crystal 30 meV per atom above its competing phases of other formulas, so it is taken as level with them, which narrows the chemical potentials' range or fixes them.", "p-type limit: −1.12 eV, counted from the valence-band top into the gap, and so inside the band. Only with the Fermi level there would interstitial As (3+) cost nothing. This is with chemical potentials, counted from the elements at 0 K, of 0.00 eV for As and 0.00 eV for P, in equilibrium with elemental As and elemental P.", "In that growth, with the Fermi level at the valence-band top, the formation energies, in the order in which the donors would pin it, are 3.35 eV for interstitial As (3+), 3.54 eV for interstitial P (3+), 1.90 eV for interstitial P (+), 1.94 eV for interstitial As (+), 2.37 eV for the P vacancy (+) and 3.22 eV for the As vacancy (+). Where a defect costs more at a greater charge, by these energies it never takes that charge with the Fermi level in the gap. Interstitial As (3+) has 6 P at 2.46 to 2.86 Å.", "n-type limit: −0.56 eV, counted from the conduction-band bottom into the gap, and so inside the band. Only with the Fermi level there would the P vacancy (3−) cost nothing. This is in the same growth.", "In that growth, with the Fermi level at the conduction-band bottom, the formation energies, in the order in which the acceptors would pin it, are 1.67 eV for the P vacancy (3−), 1.77 eV for the As vacancy (3−), 1.47 eV for the As vacancy (2−, spin 1/2), 2.90 eV for interstitial P (3−), 1.00 eV for the P vacancy (−), 3.00 eV for interstitial As (3−), 1.04 eV for the As vacancy (−), 2.13 eV for interstitial P (2−, spin 1/2), 1.50 eV for interstitial P (−) and 1.70 eV for interstitial As (−). Where a defect costs more at a greater charge, by these energies it never takes that charge with the Fermi level in the gap. Around the P vacancy (3−), one P atom nearby moves 1.8 Å, into the empty site (so that the vacancy is then on that atom's site), and then has 2 P at 2.18 to 2.59 Å and 1 As at 2.59 Å.", "The As vacancy (3+), the As vacancy (2+), the P vacancy (3+), the P vacancy (2+), interstitial As (5+), interstitial As (2+), interstitial As (4+), interstitial P (2+), As on P (2+), As on P (+), P on As (2+) and P on As (+) are left out, since each doesn't hold that charge here, and takes electrons from the valence band or from distant atoms. The As vacancy (5−), the As vacancy (4−), the P vacancy (2−), interstitial As (2−), As on P (2−), As on P (−), P on As (2−) and P on As (−) are left out, since each doesn't hold that charge here, and gives electrons to the conduction band or to distant atoms. Whether a defect holds a charge was tested only in PBEsol or r²SCAN, so a state that is left out might be held with the Fermi level between r²SCAN's band edge and HSE06's. Both limits lie beyond r²SCAN's own band edges, so such a state could pin the Fermi level sooner. A hole or an electron in a wide orbital that is made of a band's own states is taken to move with that band's edge from r²SCAN to HSE06. The formation energies above include that change, which is 0.80 eV for the As vacancy (+), 0.40 eV for the P vacancy (+), 0.31 eV for interstitial As (3−) and 0.31 eV for interstitial P (3−). Far inside a band, a charge state that wasn't calculated can form first. So may one that the defect doesn't hold at the band's edge. Such a limit can therefore be too hopeful, by up to about 1 eV.", "The remaining notes are on the crystal's structure and ground state.", "In r²SCAN+rVV10, a gap as narrow as this crystal's is often half the real one, or less."]}, "run_times": {"this_property": ["Our DFT code, r²SCAN single point, 2 runs (6 atoms): 6 s (81 k-points) and 12 s (300 k-points) on 4 vCPUs (AMD EPYC).", "Our DFT code, r²SCAN single point with band energies (6 atoms, 200 k-points, bands at 285 k-points): 12 s on 16 vCPUs (AMD EPYC).", "Our DFT code, r²SCAN single point with band energies (6 atoms, 200 k-points, bands at 16 k-points): 11 s on 4 vCPUs (AMD EPYC).", "Our DFT code, HSE06 single point with band energies (6 atoms, 135 k-points, bands at 5 k-points): 1.9 min on 16 vCPUs (Intel Xeon).", "Our DFT code, r²SCAN single point with band energies (6 atoms, 144 k-points, bands at 4 k-points): 5 s on 4 vCPUs (AMD EPYC).", "Our DFT code, r²SCAN DFPT permittivity and Born charges with their ground state (6 atoms, 81 k-points): 38 s on 16 vCPUs (AMD EPYC).", "Our DFT code, r²SCAN DFPT Γ-point phonons with their ground state (6 atoms, 81 k-points): 2.4 min on 16 vCPUs (AMD EPYC).", "pydefect, finite-size charge corrections, 135 runs: 2 to 6 s each on 4 vCPUs, summing to 5.8 min.", "Its runs, timed or not, include those on the perfect crystal, and any on an element, but not those behind its hull of competing phases."]}}